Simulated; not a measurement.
{"formula": "La3IrGa", "space_group": "C2/m", "property": "orbital make-up of the electronic states", "method": {"name": "r²SCAN, with Löwdin's projections of the states", "program": "our DFT code", "known_error": "In our tests on 61 crystals, our DFT code and VASP agreed within 0.05 eV on a centre and 1 point on a share nine times in ten, but another choice of orbitals often changes a share by 10 to 60% of itself, and typically moves a centre by 0.1 eV, or by 0.3 for an early metal's d and 0.7 for a metal's p."}, "notes": ["Our DFT code projects the states on free atoms' orbitals, made orthogonal by Löwdin's method, and our own script averages over energy, so counts and shares are approximate.", "The values leave out spin–orbit coupling."], "caution": "The crystal's structure or ground state is in some doubt; see the notes after the results.", "structure": {"cell": {"a": 14.933, "b": 4.558, "c": 10.167, "beta": 121.78}, "sites": [["La", "4i", 0.097, 0, 0.4432], ["La", "4i", 0.3352, 0, 0.1775], ["La", "4i", 0.3649, 0, 0.8023], ["Ir", "4i", 0.2751, 0, 0.4104], ["Ga", "4i", 0.0648, 0, 0.9308]], "relaxed_in": "r²SCAN", "starting_structure": "a calculated one from the Alexandria database"}, "values": {"filled_shells": null, "shares_at_the_fermi_level_percent": null}, "ground_state": {"method": "r²SCAN", "program": "our DFT code", "energy_above_hull_meV_per_atom": 99, "magnetic_order": "ferrimagnetic", "kind_of_order_is_decided_in_this_method": false}, "notes_on_the_results": {"notes": ["A run for this analysis departs from the ground state's: a moment differs by 0.35 μB. So one of the two isn't converged, or they are in different states. For that reason its figures, which follow, don't count as the crystal's values. Filled states per atom, of the shells that this analysis covers, with their centre, and in brackets their mean energies around the 10% and the 90% mark: La 5d, 2.1 electrons at −1.79 eV (−4.34 to −0.23); La 4f, 0.2 electrons at −1.64 eV (−3.53 to −0.17); Ir 5d, 7.9 electrons at −2.68 eV (−3.63 to −1.77); Ga 4s, 1.2 electrons at −5.71 eV (−6.62 to −3.98); Ga 4p, 2.1 electrons at −1.14 eV (−3.47 to −0.26). Energies are from the Fermi level, and states are counted down to −12 eV, or −17 for La 5d, Ga 4s and Ga 4p. A shell may have gaps between its marks, and a little weight in a distant band can pull either one far out. The d shell of La is wide enough to take in part of its neighbours' states, so its count can be too high. The f shell of La is empty in the free atom, so what is counted in it is mixed in from other states, and depends much on the projection.", "A run for this analysis departs from the ground state's: a moment differs by 0.35 μB. So one of the two isn't converged, or they are in different states. For that reason its figures, which follow, don't count as the crystal's values. States at the Fermi level, per eV and per atom of each element: La 5d 0.946, La 4f 0.104, Ir 5d 0.275, Ga 4s 0.032 and Ga 4p 0.744. So the states there are 61% La 5d, 7% La 4f, 6% Ir 5d, 1% Ga 4s, 16% Ga 4p and 10% in other orbitals. The d shell of La is wide enough to take in part of its neighbours' states, so its share can be too high. The f shell of La is empty in the free atom, so its share depends much on the projection. All the states, of both spins, per eV and atom: 0.936 at the Fermi level. Below it they average 0.909 over 0.3 eV and 0.815 over 1.5 eV, and above it 0.983 and 1.064. Within 1.5 eV of the Fermi level, and averaged over about 0.1 eV, that density is highest (1.45) at the upper end of that range. It is lowest (0.56) at −1.45 eV.", "The remaining notes are on the crystal's structure and ground state.", "DFT often gives a metal weak moments that the real one lacks, so this one's may not be real."]}, "run_times": {"this_property": ["Our DFT code, r²SCAN single point with density of states, 2 runs (10 atoms, 16×16×16 k-mesh for the density of states, spin-polarised): 13 min (9×9×9 k-mesh) and 21 min (13×13×13 k-mesh) on 16 vCPUs (Intel Xeon)."]}}